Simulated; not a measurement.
{"formula": "Sr5In2Al3Sn", "space_group": "P-6m2", "property": "Bader charges", "method": {"name": "r²SCAN, with Bader's analysis of the density", "program": "our DFT code", "known_error": "In our tests on over 100 crystals, our DFT code's and VASP's mean charges of an element differed by 0.01 e in the median, and by about 0.3 e at most, in perchlorates, where our DFT code's match a calculation with all the electrons."}, "notes": ["A Bader charge is not an oxidation state: in a salt it's usually smaller, and in an alloy it also counts how the atoms share the space.", "Our own script averages the atoms' charges, and gives any maximum of the density on a bond between two like atoms of a non-metal or metalloid to those atoms.", "Electrons between the atoms, as in an electride, count as an atom's unless the density has a maximum there.", "The values leave out spin–orbit coupling."], "values": {"mean_charges_e": {"Sr": 1.27, "In": -1.58, "Al": -0.27, "Sn": -2.34}, "mean_basin_volumes_Å3": {"Sr": 22.5, "In": 40.9, "Al": 24.3, "Sn": 63.6}}, "structure": {"cell": {"a": 5.875, "c": 11.062}, "sites": [["Sr", "1a", 0, 0, 0], ["Sr", "2h", "1/3", "2/3", 0.3284], ["Sr", "2i", "2/3", "1/3", 0.1902], ["In", "2g", 0, 0, 0.3013], ["Al", "3k", 0.8234, 0.1766, 0.5], ["Sn", "1c", "1/3", "2/3", 0]], "relaxed_in": "r²SCAN", "starting_structure": "a calculated one, made by putting other elements into a structure from the Materials Project or the Crystallography Open Database and relaxing it with the learned potential PET-OMat"}, "ground_state": {"method": "r²SCAN", "program": "our DFT code", "energy_above_hull_meV_per_atom": 17, "magnetic_order": "none"}, "run_times": {"this_property": ["Our DFT code, r²SCAN single point with Bader charges (11 atoms, 405 k-points): 30 s on 4 vCPUs (AMD EPYC)."]}}